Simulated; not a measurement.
{"formula": "OsSi", "space_group": "P2_13", "property": "the paramagnet's gap, local moments and mass enhancement, from its d electrons' repulsion", "method": {"name": "DFT+DMFT, starting from the crystal as relaxed in r²SCAN", "program": "w2dynamics 1.1.5; Quantum ESPRESSO 7.5; TRIQS 4.0.2", "settings": {"double_counting": "fixed", "kelvin": 600, "anion_u": true}, "run_in": "r²SCAN+DMFT at 600 K with a fixed double counting", "by_quantity": ["band gap: r²SCAN+DMFT at 600 K with a fixed double counting, paramagnetic"], "in_general": "Dynamical mean-field theory solves open d shells' density–density repulsion by quantum Monte Carlo, without magnetic order, spin–orbit coupling or correlations between atoms. It starts from DFT, with a fixed U lowering anions' p levels. U is from linear response (±0.5 eV), and J 70% of the atom's. Gaps are mostly within 1 eV of measurement (Fe₂O₃'s is nearly doubled), γ within about threefold. Some Mott insulators stay metallic. Its bands are r²SCAN's, or PBEsol's if that loop fails, lets a d count run away or loses a high spin. In our tests its gaps on r²SCAN's and PBEsol's bands differed by up to about 0.8 eV, either way. On r²SCAN's its γ was lower in 9 of 10 metals, typically by 15%, and so further below measurement in 8. On r²SCAN's bands over a third of the high-spin oxides of Mn, Fe and Co didn't settle, and so got no values. On PBEsol's, the fluoride MnF₂'s gap is 2 to 4 eV too narrow. Quantum ESPRESSO gives the bands and U. TRIQS gives the orbitals and lattice sums, and w2dynamics the Monte Carlo, which TRIQS repeats. Our own scripts run the loop, fit the self-energy, and derive gaps, masses and γ.", "caveats": ["A broad band may give none, though it holds many states. The gap is found from a self-energy that is continued from imaginary frequencies, so gaps that differ by under about 0.4 eV may differ only by noise.", "Hund's coupling, the double counting and the use of a U on anions were chosen here to suit measured gaps, masses and heat capacities, perhaps including this crystal's."]}, "structure": {"cell": {"a": 4.758}, "sites": [["Os", "4a", 0.1264, 0.1264, 0.1264], ["Si", "4a", 0.4145, 0.4145, 0.4145]], "relaxed_in": "r²SCAN", "starting_structure": "a measured one from the Crystallography Open Database"}, "values": {"paramagnet's_state_by_DMFT_(insulator_semimetal_bad_metal_damped_metal_or_Fermi_liquid)": "insulator", "paramagnet's_gap_by_DMFT_in_eV": 0.6, "magnetic_ions'_share_of_the_states_at_the_poorer_edge_of_the_gap_by_DMFT_taken_as_0_if_there_is_no_gap_or_a_wide_band_sets_it_in_%": 0, "mass_enhancement_by_DMFT": null, "electronic_heat_capacity_coefficient_γ_by_DMFT_per_formula_unit_in_mJ/(mol_K²)": null, "paramagnet's_largest_lasting_local_moment_along_one_axis_by_DMFT_in_μB": 0, "largest_instantaneous_local_moment_along_one_axis_by_DMFT_in_μB": 1.43}, "notes_on_the_results": {"notes": ["DFT+DMFT of the paramagnet at 600 K, by w2dynamics and TRIQS on Quantum ESPRESSO's r²SCAN bands without spin (with a GGA's pseudopotentials). The d shells have U from linear response in PBEsol and J at 70% of the free atom's: 4.0 and 0.57 eV for Os. Spin–orbit coupling is left out, though in Os it can decide the state. The double counting is fixed at the bands' own d counts, which holds the shells near those, in place of the density's feedback.", "The paramagnet is an insulator, with a gap of 0.6 eV, where the bands have a gap of 0.6 eV. In their nearest 0.5 eV, the main bodies of states are 74% Os d on the filled side and 88% Os d on the empty one.", "Os's d shell holds 7.45 electrons with its share of the bonds (7.40 in the bands), and that number fluctuates by ±1.04. Electrons in each orbital, lowest level first: 1.62; 1.64 × 2; 1.27 × 2.", "Os's moment is 1.43 μB at any instant, as a root mean square along one axis, and 0.00 μB of that lasts rather than being screened. Its d states peak at about −4.4, −1.9, +0.7, +1.9 and +3.3 eV from the middle of the gap. Peaks that lie over 1 eV away are rough, and may merge. A broad band may give none, though it holds many states. The gap is found from a self-energy that is continued from imaginary frequencies, so gaps that differ by under about 0.4 eV may differ only by noise."]}, "run_times": {"this_calculation": ["Quantum ESPRESSO, DFPT@PBEsol linear-response Hubbard U with its ground state (8 atoms, 1 perturbed atom, coarse k- and q-meshes): 3.7 min on 16 vCPUs (AMD EPYC)."]}}